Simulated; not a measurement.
{"formula": "SrHfSi3O9", "space_group": "P-6c2", "property": "point defect", "of": {"defect": "La on Sr's site"}, "method": {"name": "r²SCAN supercell at one k-point, searched from several starting structures in PBEsol, corrected for its size, and set against HSE06's band edges", "program": "VASP 6.6.1, with our DFT code for the band edges and the permittivity, and pydefect 0.10.1 for the correction"}, "notes": ["Charges from +1 to −1 were calculated, in a supercell of 84 atoms whose images lie 10.0 Å apart. There, at one mean-value k-point, away from Γ, VASP relaxed ten defect structures with PBEsol, and then, with r²SCAN, the best at each charge that the defect held. A relaxation stops, often at its first step in the second functional, once it is predicted to gain under 4 meV more in the first or 8 meV in the second, and that gain is counted. One that runs out of steps may have up to 50 meV left. The size correction (after Kumagai and Oba) uses a static permittivity of 8.3.", "Where La has a partly filled d or f shell, its levels are less sure, since r²SCAN misplaces such a shell.", "The remaining notes are on the crystal's structure and ground state.", "The gap in r²SCAN is typically 20 to 30% too narrow, by our tests."], "caution": "Some of these results are doubtful; see the notes after them.", "structure": {"cell": {"a": 6.622, "c": 10.036}, "sites": [["Sr", "2a", 0, 0, 0], ["Hf", "2c", "1/3", "2/3", 0], ["Si", "6k", 0.4333, 0.052, 0.25], ["O", "6k", 0.419, 0.2912, 0.25], ["O", "12l", 0.0877, 0.394, 0.1157]], "relaxed_in": "r²SCAN", "starting_structure": "a guess, made by putting other elements into another crystal's structure, and relaxing or resizing it with learned potentials"}, "values": {"host_band_gap_eV": 6.54, "stable_charges": [1, 0], "transition_levels": [{"charges": "+1/0", "above_valence_band_eV": null, "below_conduction_band_eV": null}], "formation_energy_with_fermi_level_at_valence_band_top_eV": {"+1": -3.6, "0": null, "-1": 8.7}, "formation_energy_with_fermi_level_in_mid_gap_eV": -0.33, "growth_for_these_energies": {"favours_the_defect": "most", "chemical_potentials_from_elements_at_0_K_eV": {"La": -3.33, "Sr": -2.77}, "in_equilibrium_with": ["elemental Si", "solid SiO₂ from the Materials Project", "solid SrHfSi₂O₇ from OQMD", "solid HfSiO₄ from the Materials Project", "solid La₂Si₂O₇ from the Materials Project"]}, "unpaired_electrons": {"+1": 0, "0": 1}}, "ground_state": {"method": "r²SCAN", "program": "our DFT code", "energy_above_hull_meV_per_atom": 2, "magnetic_order": "none"}, "notes_on_the_results": {"notes": ["Aligned by the mean electrostatic potential, HSE06's valence-band top lies 0.81 eV below r²SCAN's, and its conduction-band bottom 0.33 eV above r²SCAN's, whose gap is 5.40 eV with the supercell's settings. These values leave out spin–orbit coupling, which hardly changes the ground state's gap. Unless it is said below, a deep level stays put while those edges move, so its depth changes by that edge's shift.", "It isn't known whether the defect can turn negative.", "At a charge of +1, it has 6 O at 2.54 Å, where Sr had 6 O at 2.64 Å. At a charge of 0, with one unpaired electron and 76% of the atoms' spin on one La, it has 6 O at 2.62 Å, where Sr had 6 O at 2.64 Å.", "These energies put the crystal 2 meV per atom above its competing phases of other formulas, which is within the functional's error, so it is taken as level with them, which narrows the chemical potentials' range or fixes them.", "The following capture's numbers are only for information, and aren't settled, since the energy of one of its two charges isn't. At a charge of 0 the defect can capture a hole from the valence-band top, which frees 5.46 eV. The atoms then move, by 1.3 amu^½ Å in mass-weighted distance, and give 0.76 eV to phonons, so the emission peaks at 4.70 eV. Of that relaxation, 0.42 eV is the correction for the cell's size, mostly for the ions' polarisation beyond it. The motion and its forces are only those within the cell. By the forces that set off that motion, the phonons' mean energy is 78 meV, and so the Huang–Rhys factor is 9.7. That makes the band 0.58 eV wide at half its height in the cold, and 0.60 eV at 300 K. The two states' parabolas cross 7.3 eV up, which is the classical barrier to capture without light. Any error in HSE06's gap passes into these energies.", "At a charge of 0 the electron settles on La, whose empty 4f levels r²SCAN puts too low, so that charge's energy and levels aren't settled.", "These numbers aren't settled, and are only for information. With the Fermi level at the valence-band top, the formation energy came out at 1.86 eV at a charge of 0. Counted from the valence-band top, the runs put the level (+1/0) at 5.46 eV.", "O₂ is taken as no richer than at 1000 K and 1 bar, and all else is at 0 K. With the Fermi level less than 3.60 eV above the valence-band top its energy is below zero, so it would form until it had pushed the Fermi level back.", "Only the nearest neighbours are listed, so longer bonds may be left out. HSE06 often makes so wide a gap too narrow, by a few tenths of an eV or, in the widest, by over 2 eV, so levels may lie further from one edge or both than is given, and one just inside the true gap may be missed. The edges' error also passes into the formation energies of charged states, and of those with a shallow or localised carrier."], "on_the_method": {"known_error": "Twenty donors' levels were 0.15 eV from measured ones on average, but the seven deeper than 0.1 eV were 0.4 off and the worst 1.4; formation energies were 0.5 eV off for Schottky and Frenkel pairs, nearly all in halides, and a like calculation of neutral oxygen vacancies was 0.8 eV off."}}, "run_times": {"this_property": ["Our DFT code, r²SCAN single point (28 atoms, 48 k-points): 16 s on 4 vCPUs (Intel Xeon).", "Our DFT code, HSE06 single point with band energies (28 atoms, 18 k-points, bands at 1 k-point): 89 s on 16 vCPUs (Intel Xeon).", "Our DFT code, r²SCAN single point with band energies (28 atoms, 75 k-points, bands at 4 k-points): 23 s on 4 vCPUs (Intel Xeon).", "Our DFT code, r²SCAN DFPT Γ-point phonons, permittivity and Born charges with their ground state (28 atoms, 48 k-points, further k-points of its own for the field's response): 80 s on 16 vCPUs (AMD EPYC).", "pydefect, finite-size charge corrections, 13 runs: 2 to 3 s each on 4 vCPUs (AMD EPYC), summing to 33 s.", "Its runs, timed or not, include those on the perfect crystal, and any on an element, but not those behind its hull of competing phases."]}}